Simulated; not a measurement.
{"formula": "Tl2CS3", "space_group": "C2/c", "property": "electronic permittivity and Born charges", "method": {"name": "HSE06 perturbation theory, with the ions held, on the structure from r²SCAN+rVV10", "program": "dft", "known_error": "In our tests of HSE06 on 19 crystals without moments, the electronic permittivity was typically 2% from the measured one, and at worst 35% too low."}, "notes": ["The indices and the reflectance, at normal incidence, hold well below the gap and above the vibrations, and the polarisability is by Clausius and Mossotti's relation. A single permittivity is a mean over directions, and the single index and the reflectance follow from the mean electronic permittivity. The principal indices are listed lowest first, and the birefringence is their spread.", "Tensors have x along a and y in the plane of a and b, and a Born tensor is that of the atom at its site's listed position, with a row for each direction of the field. An element's sites are numbered in the structure's order.", "The structure's stability wasn't tested in HSE06.", "The values leave out spin–orbit coupling.", "The remaining notes are on the crystal's structure and ground state.", "The gap in r²SCAN+rVV10 is typically 20 to 30% too narrow, by our tests."], "caution": "The crystal's structure or ground state is in some doubt; see the notes after the results.", "structure": {"cell": {"a": 11.363, "b": 6.228, "c": 9.117, "beta": 118.25}, "sites": [["Tl", "8f", 0.1614, 0.3239, 0.1299], ["C", "4e", 0, 0.9544, 0.25], ["S", "4e", 0, 0.6782, 0.25], ["S", "8f", 0.1127, 0.0936, 0.4212]], "relaxed_in": "r²SCAN+rVV10", "starting_structure": "a calculated one from the Materials Project"}, "values": {"electronic_permittivity": 6.76, "refractive_index": 2.6, "principal_refractive_indices": [2.421, 2.652, 2.719], "birefringence": 0.299, "reflectance_below_the_gap": 0.198, "electronic_polarisability_Å3_per_formula_unit": 22.3, "electronic_permittivity_tensor": [[5.98, 0, 0.41], [0, 7.03, 0], [0.41, 0, 7.28]], "born_charges_e": [{"site": "Tl", "mean": 2.06, "tensor": [[2.09, 0.33, -0.25], [0.4, 1.78, 0.24], [-0.26, 0.35, 2.3]]}, {"site": "C", "mean": 1.33, "tensor": [[-0.63, 0, 1.55], [0, 2.53, 0], [1.28, 0, 2.08]]}, {"site": "S1", "mean": -1.83, "tensor": [[-0.61, 0, -0.18], [0, -2.46, 0], [-0.13, 0, -2.41]]}, {"site": "S2", "mean": -1.81, "tensor": [[-1.47, -0.15, -0.44], [-0.02, -1.82, -0.47], [-0.32, -0.18, -2.14]]}]}, "ground_state": {"method": "r²SCAN+rVV10", "program": "dft", "energy_above_hull_meV_per_atom": 90, "magnetic_order": "none"}, "notes_on_the_results": {"notes": ["The remaining notes are on the crystal's structure and ground state.", "The crystal's relaxation moved far from the starting structure."]}, "run_times": {"this_property": ["HSE06 single point (12 atoms, 18 k-points): 10 s on 16 vCPUs (AMD EPYC).", "HSE06 DFPT permittivity and Born charges with their ground state (12 atoms, 18 k-points, further k-points of its own for the field's response): 67 s on 16 vCPUs (AMD EPYC).", "Together these used 21 vCPU-minutes."]}}